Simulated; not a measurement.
{"formula": "BaPt2Ga4", "space_group": "Immm", "property": "phonon-limited electrical resistivity", "method": {"name": "Harmonic phonons and their coupling to the electrons by linear response in PBEsol, with spin–orbit coupling, and then the Boltzmann equation, whose result our own script scales to the converged plasma energy", "program": "dft", "known_error": "In our tests on 16 heavy metals it gave 0.6 to 1.3 times the measured resistivities, and typically 0.85 times."}, "notes": ["The mesh of phonons stands for a supercell 11 Å wide. The electrons' smearing of 0.4 eV, with which the phonons were calculated, can hide a weak charge-density wave. For the sums over the Fermi surface, the phonons and their coupling were interpolated onto a much denser mesh.", "The resistivity that is given without an axis is the inverse of the conductivity's mean over directions, the mean free path is a mean too, and the plasma energy a root mean square.", "In our tests on 19 superconductors, which were without spin–orbit coupling, λ in PBEsol missed the value inferred from experiment by a factor of 1.4 on average.", "It's in PBEsol since we don't run r²SCAN's linear response with spin–orbit coupling."], "caution": "Some of these results are doubtful; see the notes after them.", "values": {"resistivity_300K_microohm_cm": 19, "resistivity_by_axis_300K_microohm_cm": {"a": 12, "b": 24, "c": 28}, "resistivity_rise_300K_percent_per_K": 0.35, "resistivity_77K_microohm_cm": 3.4, "resistivity_of_8nm_wire_along_best_of_three_axes_300K_microohm_cm": 21, "current_weighted_mean_free_path_300K_nm": 9.3, "drude_lifetime_300K_fs": 12, "electronic_thermal_conductivity_by_wiedemann_franz_300K_W_per_m_K": 39, "plasma_energy_eV": 4.8, "plasma_energy_by_axis_eV": {"a": 6.0, "b": 4.2, "c": 3.8}, "root_mean_square_fermi_speed_1e6_m_per_s": 0.68, "states_of_both_spins_at_fermi_level_per_eV_per_atom": 0.35, "electron_phonon_coupling_lambda": 0.36, "transport_electron_phonon_coupling": 0.36, "phonon_energy_below_which_half_of_the_transport_coupling_lies_meV": 12, "phonon_energy_below_which_half_of_the_resistivity_at_77K_lies_meV": 9.9}, "structure": {"cell": {"a": 4.44, "b": 6.908, "c": 8.781}, "sites": [["Ba", "2a", 0, 0, 0], ["Pt", "4j", 0.5, 0, 0.3245], ["Ga", "8l", 0, 0.1977, 0.3521]], "relaxed_in": "r²SCAN", "starting_structure": "a calculated one from the Alexandria database"}, "ground_state": {"method": "r²SCAN", "program": "dft", "energy_above_hull_meV_per_atom": 15, "magnetic_order": "none"}, "notes_on_the_results": {"notes": ["The values aren't for the structure given, but for the one to which it relaxes again in PBEsol without spin–orbit coupling, where its volume is 2.8% smaller.", "In μΩ cm, the resistivity is 1207 times the transport coupling, λ_tr, over the square of the plasma energy in eV, times 0.97 for how fully 300 K excites the phonons, and times 0.99 for the rest: the current favours the states that scatter least, and the bands change within kT of the Fermi level. The rise with temperature and the value at 77 K are by Ziman's formula, which at 77 K lay 10 to 80% above the full Boltzmann equation in our tests.", "The wire is a square one along a, the best of three directions at right angles, whose walls scatter every electron diffusely. Wires in other directions may differ: in our two tests on cubic metals, they gave up to 7% more in NiAl, and about twice as much in ReO₃.", "The mean free path isn't scaled to the converged plasma energy, and its convergence with the mesh for the Fermi surface wasn't checked. With an eighth of the points on the mesh for the Fermi surface, the resistivity comes out 1% higher, and the wire's differs by 1%. The full mesh's density of states is within 3% of the converged one. The phonons' own mesh wasn't refined. At q = (0, 0.5, 0.5) and q = (0.5, 0.5, 0) in the reciprocal axes of the cell that is given, where a distortion would double the primitive cell, the phonons are merely interpolated, so an instability there could be missed.", "The remaining notes are on the crystal's structure and ground state.", "The crystal lies 15 meV per atom above another structure of this formula, one built by analogy with a form of NdPt₂Ga₄, in space group Pnma."]}, "run_times": {"this_property": ["PBEsol single point, 2 runs (7 atoms): 5 s (72 k-points) and 8 s (720 k-points) on 4 vCPUs.", "PBEsol relaxation (7 atoms, 288 k-points, 6 steps): 33 s on 4 vCPUs (Intel Xeon).", "PBEsol+SOC DFPT electron–phonon coupling with its ground state, Boltzmann resistivity and Eliashberg equations (7 atoms, 432 k-points, 16-point q-mesh, 8,192-point fine k- and q-mesh): 3.3 h on 60 vCPUs (AMD EPYC).", "Together these used 200 vCPU-hours."]}}